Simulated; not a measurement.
{"layers_of": "C", "formula": "C", "series": "Only the coverage changes.", "face": "NbSi₂(10-12)", "about": "Part of a network of reactions for the thermal atomic layer deposition of NbSi2 on itself. The slab was cut from the crystal at rev-vdW-DF2's lattice (a = 4.810, c = 6.607 Å), and is 7.6 Å thick, with its lowest 52% of atoms held and Si outermost. In rev-vdW-DF2 it had the lowest surface energy, by only 1 to 3%, of 24 endings of 6 low-index faces that aren't polar, each in its smallest cell, at chemical potentials midway between those of the film's equilibria with its two neighbouring solids. In rev-vdW-DF2's tests of this slab with Cl, CO and an adatom, a finer k-mesh than the energies' moved an energy of adsorption by up to 0.006 eV (0.5%), a wider cell (where the site was the same) by 0.01 eV (1.0%), and more held layers by 0.03 eV (2.5%), where the percentages are of those energies' mean size.", "method": "Plane-wave PAW DFT in our DFT code. rev-vdW-DF2 made the structures and vibrations, from starts that learned potentials proposed, and r²SCAN+rVV10, optB88-vdW and RPBE are single points on those structures. optB88-vdW is close kin to rev-vdW-DF2, so their agreement shows little. RPBE has no dispersion, so it binds large fragments too weakly, to the slab and to each other. A star marks what is adsorbed. Energies are electronic, with no zero-point energy unless they say so. PET-MAD ran with D3 dispersion. The slab is Nb27Si60, with its lowest 45 atoms held, in a cell of 1.53 nm² by 22.5 Å, with a dipole correction. Its k-mesh is 2×2 shifted for structures and 3×3 shifted for energies, which are extrapolated from a Gaussian smearing of 0.2 eV. Each energy had a search for lower electronic states. rev-vdW-DF2's also tested for a magnet, and the other methods have spin only where it found one. Each layer is the lowest that was found with every copy whole and touching the slab, and with no atom of the slab over about 1.8 Å from its site. It has to repeat with the cell, so an order that doesn't fit is missed. Copies may not come within bonding distance, of about 1.25 single bonds, except by metal, Si or B atoms, or as bare P. Nothing here tests a layer against breaking up, or against a compound of the film.", "known_errors": ["Against 9 binding energies of H, O and small molecules on Ru, Rh and Ir, derived from measurements, the mean absolute error was 0.33 eV (29% of the mean size) in rev-vdW-DF2, 0.49 (43%) in r²SCAN+rVV10, 0.33 (29%) in optB88-vdW and 0.29 (25%) in RPBE. In rev-vdW-DF2, all of them were too strong. RPBE's error is mostly that of NH₃ and two alkanes, which it binds too weakly or not at all. In rev-vdW-DF2, 7 differences between them of over 0.2 eV (0.61 on average) were 25% off, and 100% had the right sign. So rev-vdW-DF2 missed our pass mark (0.2 eV and 25%, with differences under 50% off and 85% right in sign). Trends between faces are barely tested. No measured case had a halogen, a precursor or a large ligand, or was on Mo or a compound.", "Against the 7 densest layers seen in vacuum on Ru and Rh, the mean absolute error was 0.10 of a layer (17% of the mean size) in rev-vdW-DF2, 0.14 (23%) in r²SCAN+rVV10, 0.10 (17%) in optB88-vdW and 0.08 (14%) in RPBE. Ours end where one more molecule binds by under 30 kT, partly at assumed temperatures, and Cl's and Br's were 56% and 31% too dense in rev-vdW-DF2, though slow sticking may limit the measured ones. Against 2 measured falls of binding with coverage on Ru, the mean absolute error was 0.18 eV (41% of the mean size) in rev-vdW-DF2, 0.15 (34%) in r²SCAN+rVV10, 0.18 (40%) in optB88-vdW and 0.07 (16%) in RPBE. So rev-vdW-DF2 met our pass mark (20% in the layers, and 0.2 eV and 50% in the falls). No measured case was of a large ligand, or on Mo or a compound.", "For 42 random fragments and faces, a search twice as long from another seed differed by 0.010 eV a copy on average over 216 counts (4% of their mean change with coverage), and 0.24 at worst, where no atom of the slab had moved by over 0.8 Å. Where one had, it was 0.037 eV a copy on average over 69 counts (11% of their mean change with coverage), and 0.23 at worst.", "In 54 random cases with no spin in the narrower cells, VASP's r²SCAN+rVV10 gave the changes in a copy's mean energy with coverage within 0.011 eV of this program's on average (2.4% of their mean size), and 0.05 eV at worst."], "search": "At each count the learned potential PET-MAD began 64 to 112 relaxations, of ordered and random arrangements and of changes to the lowest. Another learned potential also ranked the lowest, with short anneals. DFT relaxed up to 5 of each count, and a lower one may exist.", "reaction": "CH4(g) → C* + 2 H2(g)", "how_to_read": "A further copy's energy is the mean for those added since the row before. Structures have z from the clean slab's highest atom. Only the last listed copy vibrates, with everything else still, and it needn't be a typical one.", "clean_face_in_rev-vdW-DF2": {"sides_Å": [[14.34, 0.0], [-4.66, 10.7]], "repeats_of_its_smallest_cell": 3, "work_function_eV": 4.98}, "layers": [{"copies": 1, "per_nm²": 0.7, "each_further_copy_eV": {"rev-vdW-DF2": 1.77, "r²SCAN+rVV10": 2.01, "optB88-vdW": 1.73, "RPBE": 2.16, "range": "0.43 eV, 22% of their mean size (0.28 eV without RPBE)", "signs": "agree"}, "in_rev-vdW-DF2": {"copies_by_their_bonds": {"C to 3 Nb and 3 Si": 1}, "bonds_to_the_slab_Å": {"C–Nb": "2.41 to 2.59", "C–Si": "1.86 to 1.96"}, "mean_bader_charge_e": -2.29, "work_function_eV": 4.89, "largest_move_of_a_slab_atom_Å": 0.44, "the_last_copy's_wavenumbers_cm-1": "322 544 598", "structure_Å": "C 5.55 1.44 -0.47"}}, {"copies": 3, "per_nm²": 2.0, "in_rev-vdW-DF2": {"copies_by_their_bonds": {"C to 3 Nb and 3 Si": 2, "C to 2 Nb and 1 Si": 1}, "bonds_to_the_slab_Å": {"C–Nb": "2.00 to 2.67", "C–Si": "1.84 to 1.97"}, "to_the_nearest_other_copy_Å": "4.21 to 4.77", "mean_bader_charge_e": -2.06, "work_function_eV": 4.81, "largest_move_of_a_slab_atom_Å": 0.89, "the_last_copy_is_bonded": "C to 3 Nb and 3 Si", "the_last_copy's_wavenumbers_cm-1": "308 575 585", "structure_Å": "C 8.08 7.14 -0.29; C 5.55 1.42 -0.47; C -2.31 8.57 -0.45"}}, {"copies": 6, "per_nm²": 3.9, "in_rev-vdW-DF2": {"copies_by_their_bonds": {"C to 2 Nb and 1 Si": 2, "C to 1 Nb and 3 Si": 2, "C to 3 Nb and 3 Si": 1, "C to 2 Nb and 3 Si": 1}, "bonds_to_the_slab_Å": {"C–Nb": "2.00 to 2.63", "C–Si": "1.80 to 2.42"}, "to_the_nearest_other_copy_Å": "3.09 to 4.39", "copies_under_a_slab_atom": 2, "mean_bader_charge_e": -1.98, "work_function_eV": 4.91, "largest_move_of_a_slab_atom_Å": 0.95, "the_last_copy_is_bonded": "C to 2 Nb and 3 Si", "the_last_copy's_wavenumbers_cm-1": "274 448 656"}}, {"copies": 9, "per_nm²": 5.9, "in_rev-vdW-DF2": {"copies_by_their_bonds": {"C to 1 Nb and 3 Si": 3, "C to 2 Nb and 3 Si": 3, "C to 2 Nb and 1 Si": 3}, "bonds_to_the_slab_Å": {"C–Nb": "2.04 to 2.68", "C–Si": "1.85 to 2.10"}, "to_the_nearest_other_copy_Å": "3.05 to 3.39", "copies_under_a_slab_atom": 3, "mean_bader_charge_e": -2.03, "work_function_eV": 4.82, "largest_move_of_a_slab_atom_Å": 1.23, "the_last_copy_is_bonded": "C to 2 Nb and 1 Si", "the_last_copy's_wavenumbers_cm-1": "364 438 705", "structure_Å": "C 2.27 4.34 0.19; C 5.49 7.91 0.19; C 13.38 0.78 0.19; C 4.86 2.20 -0.19; C 8.08 5.77 -0.19; C -3.03 9.33 -0.19; C 7.83 2.72 0.27; C 11.06 6.29 0.27; C -0.05 9.85 0.27"}}, {"copies": 12, "per_nm²": 7.8, "in_rev-vdW-DF2": {"copies_by_their_bonds": {"C to 1 Nb and 3 Si": 5, "C to 2 Nb and 1 Si": 4, "C to 2 Nb and 2 Si": 2, "C to 1 Nb and 4 Si": 1}, "bonds_to_the_slab_Å": {"C–Nb": "1.98 to 2.79", "C–Si": "1.77 to 2.08"}, "to_the_nearest_other_copy_Å": "2.85 to 3.25", "copies_under_a_slab_atom": 5, "mean_bader_charge_e": -2.04, "work_function_eV": 4.85, "largest_move_of_a_slab_atom_Å": 1.43, "the_last_copy_is_bonded": "C to 1 Nb and 4 Si", "the_last_copy's_wavenumbers_cm-1": "413 516 691"}}, {"copies": 13, "per_nm²": 8.5, "in_rev-vdW-DF2": {"copies_by_their_bonds": {"C to 2 Nb and 1 Si": 4, "C to 1 Nb and 3 Si": 4, "C to 2 Nb and 2 Si": 3, "C to 1 Nb and 4 Si": 1, "C to 2 Nb and 3 Si": 1}, "bonds_to_the_slab_Å": {"C–Nb": "1.98 to 2.75", "C–Si": "1.77 to 2.03"}, "to_the_nearest_other_copy_Å": "2.92 to 3.30", "copies_under_a_slab_atom": 5, "mean_bader_charge_e": -2.08, "work_function_eV": 4.72, "largest_move_of_a_slab_atom_Å": 1.66, "the_last_copy_is_bonded": "C to 1 Nb and 3 Si", "the_last_copy's_wavenumbers_cm-1": "366 430 756"}}, {"copies": 14, "per_nm²": 9.1, "in_rev-vdW-DF2": {"copies_by_their_bonds": {"C to 2 Nb and 1 Si": 3, "C to 1 Nb and 3 Si": 3, "C to 2 Nb and 3 Si": 2, "C to 1 Nb and 2 Si": 2, "C to 1 Nb and 4 Si": 1, "C to 2 Nb and 2 Si": 1, "C to 3 Nb and 2 Si": 1, "C to 2 Nb and 4 Si": 1}, "bonds_to_the_slab_Å": {"C–Nb": "1.99 to 2.79", "C–Si": "1.75 to 2.36"}, "to_the_nearest_other_copy_Å": "2.65 to 3.19", "copies_under_a_slab_atom": 7, "mean_bader_charge_e": -2.05, "work_function_eV": 4.89, "largest_move_of_a_slab_atom_Å": 1.42, "the_last_copy_is_bonded": "C to 1 Nb and 3 Si", "the_last_copy's_wavenumbers_cm-1": "453 478 716", "structure_Å": "C 10.98 6.23 0.39; C 2.30 1.73 -0.62; C 7.53 2.52 0.46; C 1.95 4.27 0.48; C 3.45 9.46 0.07; C 8.03 6.78 -0.50; C -2.03 8.87 -0.20; C 4.70 3.49 -0.21; C 0.71 10.64 -0.41; C 3.39 6.46 0.11; C 14.19 0.32 0.46; C 12.30 1.65 -0.95; C 6.72 9.53 0.54; C -0.17 6.36 0.21"}}, {"per_nm²": 9.8, "in_rev-vdW-DF2": {"copies_by_their_bonds": {"C to 2 Nb and 1 Si": 4, "C to 1 Nb and 2 Si": 3, "C to 2 Nb and 3 Si": 3, "C to 1 Nb and 3 Si": 2, "C to 2 Nb and 2 Si": 1, "C to 1 Nb and 4 Si": 1, "C to 3 Nb and 2 Si": 1}, "bonds_to_the_slab_Å": {"C–Nb": "2.02 to 2.69", "C–Si": "1.76 to 2.05"}, "to_the_nearest_other_copy_Å": "2.75 to 3.10", "copies_under_a_slab_atom": 10, "mean_bader_charge_e": -2.06, "work_function_eV": 4.71, "largest_move_of_a_slab_atom_Å": 1.61, "the_last_copy_is_bonded": "C to 1 Nb and 2 Si", "the_last_copy's_wavenumbers_cm-1": "401 552 823"}}, {"copies": 16, "per_nm²": 10.4, "in_rev-vdW-DF2": {"copies_by_their_bonds": {"C to 1 Nb and 2 Si": 4, "C to 2 Nb and 3 Si": 4, "C to 2 Nb and 1 Si": 3, "C to 1 Nb and 3 Si": 2, "C to 3 Nb and 2 Si": 1, "C to 1 Nb and 4 Si": 1, "C to 2 Nb and 2 Si": 1}, "bonds_to_the_slab_Å": {"C–Nb": "2.02 to 2.72", "C–Si": "1.76 to 2.23"}, "to_the_nearest_other_copy_Å": "2.75 to 3.28", "copies_under_a_slab_atom": 10, "mean_bader_charge_e": -2.13, "work_function_eV": 4.68, "largest_move_of_a_slab_atom_Å": 1.6, "the_last_copy_is_bonded": "C to 2 Nb and 1 Si", "the_last_copy's_wavenumbers_cm-1": "281 443 838"}}], "denser_layers": "With 17 copies PET-MAD's relaxations left no such layer: two copies came within bonding distance (32 starts). DFT didn't try that count. So the last row is where the search ended, and a real layer may saturate before or after it.", "lower_structures": ["In rev-vdW-DF2, with 9 in the cell, a start in which one of the slab's atoms left its site ended 0.12 eV a cell lower, so that layer is at best metastable.", "In rev-vdW-DF2, with 12 in the cell, a start in which one of the slab's atoms left its site ended 1.45 eV a cell lower, so that layer is at best metastable.", "In rev-vdW-DF2, with 13 in the cell, a start in which one of the slab's atoms left its site ended 0.98 eV a cell lower, so that layer is at best metastable.", "In rev-vdW-DF2, with 15 in the cell, a start in which one of the slab's atoms left its site ended 2.50 eV a cell lower, so that layer is at best metastable."], "doubts": ["Some of these results are doubtful; see the notes after them."], "notes_on_the_results": {"doubts": ["With 3, 6, 9, 12, 13, 14, 15, 16 in the cell, atoms of the slab move by up to 1.7 Å, which the listed structures don't show. So those energies include a lifting of atoms or a rebuilding of the face, which wasn't searched for itself. They can lie several eV a cell above the lowest, so no further copy's energy is listed between such a row and the next."]}, "run_times": ["a search for a fragment's layers with the learned potential PET-MAD (105 atoms): 4,104 s on 16 vCPUs (AMD EPYC).", "anneals by molecular dynamics, and relaxations with a learned potential, and not DFT, 9 runs (88 to 103 atoms): 96 to 136 s each on one shared H100.", "relaxations with a learned potential, and not DFT, 9 runs (88 to 103 atoms): 1 to 3 s each on one shared H100.", "rev-vdW-DF2 relaxation of a slab in our DFT code, 37 runs (87 to 103 atoms): 33 to 311 s each on 16 vCPUs (AMD EPYC, Intel Xeon).", "rev-vdW-DF2 single point on a slab in our DFT code, with a search for lower electronic states, 11 runs (87 to 103 atoms): 16 to 462 s each on 16 vCPUs (AMD EPYC).", "r²SCAN+rVV10 single point on a slab in our DFT code, with a search for lower electronic states, 10 runs (87 to 103 atoms): 126 to 234 s each on 16 vCPUs (AMD EPYC, Intel Xeon).", "optB88-vdW single point on a slab in our DFT code, with a search for lower electronic states, 10 runs (87 to 103 atoms): 36 to 84 s each on 16 vCPUs (AMD EPYC).", "RPBE single point on a slab in our DFT code, with a search for lower electronic states, 10 runs (87 to 103 atoms): 31 to 75 s each on 16 vCPUs (AMD EPYC, Intel Xeon).", "rev-vdW-DF2 force constants of an adsorbate by finite differences in our DFT code, 9 runs (88 to 103 atoms): 105 to 146 s each on 16 vCPUs (AMD EPYC)."]}